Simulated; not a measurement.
{"formula": "CeRhAl4Si2", "space_group": "P4/mmm", "property": "a calculation that gave no result", "of": {"calculation": "magnetocrystalline anisotropy", "settings": {"functional": "r2SCAN", "self-consistent": false}}, "method": {"name": "magnetocrystalline anisotropy, for the crystal as relaxed in r²SCAN", "program": "dft"}, "notes": ["The remaining notes are on the crystal's structure and ground state.", "r²SCAN leaves the 4f electron of trivalent Ce at the Fermi level, which can make an insulator a metal. A partly filled 4f shell has several states in r²SCAN, and a calculation can end in one that is up to 0.1 eV per atom above the lowest.", "r²SCAN can give a metal moments that are too large, or that the real one lacks, and can choose the wrong order."], "caution": "The crystal's structure or ground state is in some doubt; see the notes after the results.", "structure": {"cell": {"a": 4.223, "c": 7.99}, "sites": [["Ce", "1a", 0, 0, 0], ["Rh", "1b", 0, 0, 0.5], ["Al", "4i", 0, 0.5, 0.332], ["Si", "2h", 0.5, 0.5, 0.1431]], "relaxed_in": "r²SCAN", "starting_structure": "a calculated one from the Materials Project"}, "ground_state": {"method": "r²SCAN", "program": "dft", "energy_above_hull_meV_per_atom": 0, "magnetic_order": "antiferromagnetic", "kind_of_order_is_decided_in_this_method": false}, "notes_on_the_results": {"notes": ["The anisotropy is not settled, since the spins' response to spin–orbit coupling could not be solved.", "The remaining notes are on the crystal's structure and ground state.", "The magnetic order is undecided, since the lowest states are too close to rank with confidence.", "In its magnetic order, a distortion strains the crystal by up to 0.5%, which is averaged out in the structure that is given."]}, "run_times": {"this_calculation": ["r²SCAN single point with force-theorem magnetic anisotropy, stopped by an error (16 atoms, 225 k-points, spin-polarised): 59 s on 16 vCPUs (AMD EPYC)."]}}